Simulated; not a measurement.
{"material": "amorphous Si₅₇Sr₃₅Al₈ oxynitride with 36% N", "family": "silicate glasses and oxynitrides", "design": {"base": "Si", "second": "Sr", "second_percent": 35, "third": "Al", "third_percent": 8, "fourth": null, "fourth_percent": 0, "nitrogen": 36}, "nominal_atomic_percent": {"Al": 3.38, "N": 20.77, "O": 36.93, "Si": 24.11, "Sr": 14.8}, "method": "One cell of this glass, which learned potentials quenched from the melt and DFT then relaxed. One cell's values scatter about the glass's. Springs kept the hot anions from pairing. So fast a quench leaves more disorder than a real glass has, and the composition may really crystallise or unmix. VASP then calculated the cells in r²SCAN+rVV10 at one k-point, without spin. A cell counts as relaxed if no force is over 0.15 eV/Å. A learned potential proposes how the ions follow a strain or a field, and directions in which it slides are pinned. That can leave one cell's modulus a fifth too high. The moduli are Voigt's averages, an upper bound. Neighbours are counted within 1.32 times the cation's usual distance to its three nearest anions, and their means are over the cations. The mean bond length averages each kind of bond's median. The formation energy is from the elements' crystals and molecules, whose runs had their own cutoff and k-meshes, with no correction. The electrons' responses are plain r²SCAN's. The spectrum is of independent electrons on a finer mesh, with the empty bands raised by HSE06's shift. Tauc's line is fitted where α is 30,000 to 200,000 per cm, and no gap is given where it ends well below the cells' lowest transitions. The index is at 633 nm, from ε∞ in a finite field, with that spectrum's dispersion.", "check_against_measurements": {"summary": "Against measurements on dense films and bulk glasses of oxides and oxynitrides, this method's mean error, and its root-mean-square error in a change, were: density 1% low and 5% (45 cases); Young's modulus 18% low and 21% (29 cases); index 1% high and 3% (34 cases); dielectric constant κ 3% low and 37% (76 cases); Tauc gap 13% low and 23% (31 cases, and 1 with no value). Over amorphous materials of all sorts, they were 1% high and 2% for 50 bond lengths, and 1% high and 13% for 53 coordination numbers. No formation energy or thermal conductivity was compared.", "properties": {"density": {"bar": "met", "least_change_taken_as_resolved": "12%"}, "Young's modulus": {"bar": "missed, with an error in a change of 21% (23% among films), against a bar of 11% and 64% for predicting no change", "least_change_taken_as_resolved": "26%"}, "refractive index": {"bar": "missed, with an error in a change of 4.1% among films, against a bar of 3.5% and 19% for predicting no change", "least_change_taken_as_resolved": "7%"}, "dielectric constant κ": {"bar": "missed, with an error in a change of 37% (45% among films), against a bar of 15% and 90% for predicting no change", "least_change_taken_as_resolved": "45%"}, "Tauc gap": {"bar": "missed, with an error in a change of 23%, against a bar of 9% and 39% for predicting no change", "least_change_taken_as_resolved": "26%"}, "mean bond length": {"bar": "missed, with an error in a change of 2.7% among films, against a bar of 2% and 22% for predicting no change", "least_change_taken_as_resolved": "4%"}, "mean coordination number": {"bar": "missed, with an error in a change of 13% (15% among films), against a bar of 10% and 69% for predicting no change", "least_change_taken_as_resolved": "17%"}}}, "atoms_in_the_cell": {"Al": 3, "N": 21, "O": 36, "Si": 24, "Sr": 15}, "density_g_per_cm3": 3.568, "youngs_modulus_gpa": 97.442, "mean_coordination": 5.0, "mean_bond_length_angstrom": 2.144, "formation_energy_ev_per_atom": -2.42, "bulk_modulus_gpa": 87.344, "shear_modulus_gpa": 37.076, "failures": [], "structure_from_the_learned_potential": {"cubic_cell_side_angstrom": 11.113, "positions_angstrom": {"Al": [[8.845, 1.461, 9.678], [7.672, 9.597, 10.439], [6.057, 4.583, 3.124]], "N": [[2.412, 5.159, 4.466], [10.974, 8.326, 8.795], [1.186, 2.995, 5.894], [4.537, 1.428, 10.023], [4.507, 0.761, 2.748], [9.206, 9.604, 2.111], [8.6, 0.059, 10.969], [6.355, 1.674, 4.698], [8.229, 0.626, 2.827], [10.507, 5.746, 10.272], [7.945, 9.364, 4.578], [9.254, 4.517, 8.146], [7.619, 3.579, 3.034], [6.161, 5.563, 1.546], [7.505, 8.091, 0.514], [2.743, 1.918, 7.901], [1.595, 7.015, 10.598], [8.424, 5.124, 5.512], [8.959, 6.509, 1.821], [7.161, 1.466, 8.992], [1.688, 8.649, 5.762]], "O": [[4.559, 3.458, 3.251], [5.436, 8.472, 4.355], [3.507, 5.388, 1.945], [3.885, 9.213, 2.049], [3.875, 10.25, 5.904], [6.036, 10.185, 10.165], [6.307, 9.655, 6.641], [9.126, 3.223, 10.515], [1.473, 3.977, 10.696], [0.498, 5.404, 1.517], [2.319, 10.444, 3.734], [6.891, 7.26, 6.183], [5.873, 5.467, 4.576], [9.523, 9.733, 7.073], [2.362, 5.022, 7.255], [9.295, 7.074, 7.171], [11.107, 7.34, 3.146], [4.616, 4.138, 10.943], [2.554, 10.625, 9.241], [9.085, 2.48, 4.665], [4.879, 0.051, 8.039], [8.173, 8.651, 9.036], [10.158, 1.352, 8.585], [7.786, 5.472, 10.505], [1.941, 3.133, 2.61], [4.648, 6.758, 10.742], [4.323, 8.494, 8.021], [10.386, 10.555, 4.288], [0.011, 5.446, 6.193], [10.156, 4.64, 3.404], [10.371, 8.299, 0.293], [1.633, 0.397, 5.929], [10.647, 0.807, 1.605], [2.346, 11.086, 1.207], [3.67, 1.944, 5.226], [6.097, 5.103, 7.261]], "Si": [[4.649, 5.534, 0.666], [2.933, 4.293, 3.152], [2.389, 1.884, 6.258], [9.47, 8.476, 8.063], [6.76, 5.64, 5.902], [0.975, 5.485, 11.028], [9.175, 4.774, 9.772], [9.565, 5.468, 6.834], [7.505, 6.344, 0.835], [1.57, 4.65, 5.848], [11.089, 7.426, 10.175], [9.194, 0.12, 1.41], [6.666, 8.65, 5.345], [3.343, 10.721, 2.424], [8.924, 10.292, 3.682], [4.764, 9.756, 7.145], [9.057, 8.152, 1.268], [7.675, 1.977, 3.749], [3.464, 0.767, 8.866], [4.807, 1.805, 4.046], [10.478, 6.029, 2.518], [5.859, 0.556, 9.43], [8.821, 4.095, 4.211], [2.331, 10.083, 5.372]], "Sr": [[3.547, 8.926, 10.713], [0.641, 9.542, 2.051], [6.289, 7.072, 8.75], [3.139, 2.248, 0.716], [2.091, 7.345, 7.805], [0.47, 10.697, 8.033], [0.468, 3.316, 8.368], [10.86, 3.119, 1.214], [6.207, 9.772, 2.487], [7.991, 0.56, 6.684], [10.458, 8.196, 5.258], [3.363, 7.427, 3.917], [6.69, 3.022, 0.216], [4.335, 3.853, 8.377], [0.364, 1.555, 4.052]]}}, "structure_relaxed_by_dft": {"cubic_cell_side_angstrom": 11.1, "positions_angstrom": {"Al": [[8.839, 1.459, 9.677], [7.663, 9.594, 10.428], [6.038, 4.57, 3.122]], "N": [[2.397, 5.157, 4.463], [10.971, 8.305, 8.765], [1.169, 2.99, 5.89], [4.542, 1.42, 10.018], [4.514, 0.764, 2.736], [9.213, 9.59, 2.105], [8.578, 0.067, 10.966], [6.341, 1.677, 4.704], [8.222, 0.616, 2.835], [10.503, 5.721, 10.264], [7.96, 9.316, 4.564], [9.229, 4.519, 8.138], [7.608, 3.571, 3.028], [6.145, 5.562, 1.553], [7.496, 8.087, 0.522], [2.74, 1.921, 7.9], [1.599, 6.998, 10.587], [8.392, 5.115, 5.509], [8.953, 6.497, 1.827], [7.165, 1.447, 8.97], [1.72, 8.629, 5.743]], "O": [[4.546, 3.445, 3.245], [5.431, 8.47, 4.362], [3.495, 5.378, 1.943], [3.877, 9.193, 2.067], [3.883, 10.274, 5.879], [6.019, 10.161, 10.149], [6.325, 9.672, 6.621], [9.107, 3.212, 10.504], [1.473, 3.957, 10.696], [0.505, 5.387, 1.528], [2.308, 10.47, 3.724], [6.868, 7.252, 6.19], [5.845, 5.455, 4.574], [9.512, 9.732, 7.061], [2.339, 5.021, 7.251], [9.265, 7.07, 7.157], [0.0, 7.343, 3.137], [4.598, 4.138, 10.931], [2.565, 10.595, 9.216], [9.071, 2.471, 4.669], [4.876, 0.057, 8.025], [8.17, 8.645, 9.034], [10.15, 1.353, 8.577], [7.771, 5.471, 10.495], [1.931, 3.116, 2.617], [4.645, 6.761, 10.733], [4.345, 8.492, 7.985], [10.392, 10.534, 4.286], [11.091, 5.436, 6.167], [10.147, 4.63, 3.413], [10.357, 8.285, 0.273], [1.625, 0.398, 5.93], [10.643, 0.81, 1.596], [2.361, 11.058, 1.18], [3.648, 1.945, 5.21], [6.066, 5.108, 7.27]], "Si": [[4.638, 5.533, 0.672], [2.922, 4.282, 3.155], [2.38, 1.888, 6.259], [9.458, 8.467, 8.049], [6.734, 5.632, 5.901], [0.981, 5.473, 11.025], [9.157, 4.77, 9.766], [9.539, 5.464, 6.82], [7.489, 6.343, 0.845], [1.549, 4.645, 5.837], [11.083, 7.406, 10.148], [9.187, 0.12, 1.413], [6.676, 8.64, 5.343], [3.345, 10.714, 2.42], [8.928, 10.266, 3.679], [4.775, 9.765, 7.112], [9.054, 8.137, 1.266], [7.66, 1.971, 3.745], [3.464, 0.769, 8.86], [4.797, 1.805, 4.042], [10.471, 6.019, 2.524], [5.857, 0.545, 9.41], [8.801, 4.088, 4.21], [2.335, 10.085, 5.359]], "Sr": [[3.555, 8.936, 10.721], [0.652, 9.53, 2.035], [6.278, 7.076, 8.747], [3.126, 2.247, 0.715], [2.138, 7.345, 7.806], [0.472, 10.686, 8.023], [0.462, 3.33, 8.373], [10.819, 3.121, 1.222], [6.205, 9.745, 2.49], [8.006, 0.587, 6.681], [10.479, 8.182, 5.261], [3.357, 7.414, 3.921], [6.656, 2.999, 0.166], [4.297, 3.878, 8.379], [0.388, 1.544, 4.03]]}}, "run_times": ["melt and quench on the learned potential PET-MAD-S 1.6 (with VASP's single points, to correct its pressure), 6 runs (97 to 104 atoms): 3,644 to 7,431 s each on 4 vCPUs (AMD EPYC, Intel Xeon).", "r²SCAN+rVV10 relaxation in VASP, 6 runs (97 to 104 atoms): 260 to 1,908 s each on 16 vCPUs (AMD EPYC, Intel Xeon).", "r²SCAN response to a field in VASP, 4 runs (97 to 104 atoms): 1,197 to 3,197 s each on 16 vCPUs (AMD EPYC, Intel Xeon).", "r²SCAN+rVV10 force constants in VASP, 4 runs (97 to 104 atoms): 532 to 775 s each on 16 vCPUs (AMD EPYC, Intel Xeon).", "r²SCAN+rVV10 elastic constants in VASP, 6 runs (97 to 104 atoms): 666 to 1,323 s each on 16 vCPUs (AMD EPYC, Intel Xeon).", "HSE06 levels in VASP, 4 runs (97 to 104 atoms): 185 to 257 s each on 16 vCPUs (AMD EPYC, Intel Xeon).", "r²SCAN optical spectrum in VASP, 4 runs (97 to 104 atoms): 630 to 2,192 s each on 16 vCPUs (AMD EPYC, Intel Xeon)."]}